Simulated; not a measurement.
{"formula": "BaCaO2", "space_group": "Pnma", "property": "point defect", "of": {"defect": "Ba on Ca's site"}, "method": {"name": "HSE06 supercell at one k-point, with the atoms held where r²SCAN left them after a search in PBEsol, and corrected for its size", "program": "VASP 6.6.1, with our DFT code for the band gap and the permittivities, and pydefect 0.10.1 for the correction"}, "notes": ["Charges from +2 to −2 were calculated, in a supercell of 64 atoms whose images lie 9.7 Å apart. There, at one mean-value k-point, away from Γ, VASP relaxed 17 defect structures with PBEsol, and then, with r²SCAN, the best at each charge that the defect held. A relaxation stops, often at its first step in the second functional, once it is predicted to gain under 4 meV more in the first or 8 meV in the second, and that gain is counted. One that runs out of steps may have up to 50 meV left. The size correction (after Kumagai and Oba) uses a static permittivity of 15.0 to 18.8 by axis.", "An electron that might trap itself beside it wasn't sought.", "The remaining notes are on the crystal's structure and ground state.", "The gap in r²SCAN is typically 20 to 30% too narrow, by our tests."], "caution": "Some of these results are doubtful; see the notes after them.", "values": {"stable_charges": null, "transition_levels": null}, "structure": {"cell": {"a": 6.256, "b": 3.713, "c": 12.127}, "sites": [["Ba", "4c", 0.0896, 0.25, 0.1421], ["Ca", "4c", 0.413, 0.25, 0.8926], ["O", "4c", 0.1561, 0.25, 0.752], ["O", "4c", 0.2158, 0.25, 0.4817]], "relaxed_in": "r²SCAN", "starting_structure": "a calculated one from the Materials Project"}, "ground_state": {"method": "r²SCAN", "program": "our DFT code", "energy_above_hull_meV_per_atom": 59, "magnetic_order": "none"}, "notes_on_the_results": {"notes": ["VASP then ran HSE06 on three of the defect's structures and on the perfect cell, with the atoms held. Those are the states that were stable in r²SCAN or might become so, and the hybrid hasn't tested any other charge. The valence-band top is the perfect cell's highest level, moved by r²SCAN's step from its k-point to the true top, and the gap of 4.3 eV is HSE06's by our DFT code.", "Its levels in HSE06 aren't settled, since the study in r²SCAN, with self-interaction taken out, traps a hole on it, and the hybrid binds it less than that study does, and by under 0.6 eV if at all, on a structure from that study.", "Counting from the valence-band top, the study from r²SCAN's energies, in the same gap, has (+1/0) at 0.54 eV. That study's energy at a charge of +1 isn't plain r²SCAN's, whose self-interaction tends to spread a carrier. The trapped hole's energy is taken from its orbital, as calculated in the same structure without that carrier. Not all of that study's levels are settled.", "These further numbers aren't settled. By HSE06's own states, at +1, 0 and −1, (+1/0) lies 0.30 eV above the valence-band top."], "on_the_method": {"known_error": "This sort of defect wasn't checked systematically, but donors' levels deeper than 0.1 eV were 0.3 eV from measured ones on average, and anion vacancies' 0.5 eV."}}, "run_times": {"this_property": ["Our DFT code, r²SCAN single point (16 atoms, 30 k-points): 11 s on 4 vCPUs (AMD EPYC).", "Our DFT code, HSE06 single point with band energies (16 atoms, 30 k-points, bands at 1 k-point): 40 s on 16 vCPUs (AMD EPYC).", "Our DFT code, r²SCAN single point with band energies (16 atoms, 64 k-points, bands at 4 k-points): 14 s on 4 vCPUs (AMD EPYC).", "Our DFT code, r²SCAN DFPT Γ-point phonons, permittivity and Born charges with their ground state (16 atoms, 30 k-points, further k-points of its own for the field's response): 34 s on 16 vCPUs (AMD EPYC).", "pydefect, finite-size charge corrections, 22 runs: 2 to 5 s each on 4 vCPUs (AMD EPYC), summing to 62 s.", "Its runs, timed or not, include those on the perfect crystal, and the semilocal search for the defect's structures."]}}